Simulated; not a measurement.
{"formula": "Na2SrWF8", "space_group": "Pmmm", "property": "refractive index and optical absorption", "method": {"name": "r²SCAN+U by independent particles, moved to HSE06's gap, without excitons, local fields, phonons or spin–orbit coupling", "program": "dft", "known_error": "We have no test on magnets, and in our tests on 54 other crystals with direct gaps over 1.2 eV, it missed the refractive index measured below the gap by 3% on average."}, "notes": ["In a magnet one shift for all transitions is crude, and those within an ion's own shell, which colour many such crystals, are missing. If p, d or f levels of W form a band edge, spin–orbit coupling mixes them, which can brighten a weak or forbidden transition, though not one that parity forbids, and can shrink the spread between polarisations.", "Spin–orbit coupling, which is left out, may change the gap and this spectrum.", "The onsets share the error of HSE06's gap. In our one test on a magnet of a 4d or 5d metal HSE06's gap was about 2 eV wider than the measured one, and in 44 magnetic insulators of 3d metals it missed by 0.7 eV on average.", "Coordinates of k are in the reciprocal axes of the conventional cell.", "The remaining notes are on the crystal's structure and ground state.", "The gap in r²SCAN+U may be too narrow, but a U on Mo or W can also open a gap in a crystal that is really a metal.", "The magnetic orders were compared without spin–orbit coupling, which is strong on W, and can change which is lowest.", "r²SCAN+U can choose the wrong magnetic order, or give one to a crystal that really has none."], "caution": "Some of these results are doubtful; see the notes after them.", "values": {"refractive_index_at_long_wavelengths": 1.55, "electronic_permittivity": 2.39, "refractive_index_at_589_nm": 1.56, "refractive_index_at_589_nm_by_polarisation": {"along a": 1.58, "along b": 1.55, "along c": 1.56}, "birefringence_at_long_wavelengths": 0.024, "birefringence_at_589_nm": 0.029, "abbe_number": 51, "onset_of_direct_absorption_at_1_per_μm_eV": 4.67, "onset_above_band_gap_eV": 1.59, "onset_of_direct_absorption_at_10_per_μm_eV": 6.62, "direct_absorption_at_589_nm_per_μm": 0, "efficiency_of_an_ideal_solar_cell_0.5_μm_thick_by_direct_absorption_percent": 0.0}, "structure": {"cell": {"a": 3.7, "b": 5.561, "c": 7.742}, "sites": [["Na", "2q", 0, 0, 0.2403], ["Sr", "1f", 0.5, 0.5, 0], ["W", "1h", 0.5, 0.5, 0.5], ["F", "2m", 0, 0.2364, 0], ["F", "2n", 0, 0.2955, 0.5], ["F", "4v", 0.5, 0.2748, 0.2923]], "relaxed_in": "r²SCAN+U (U = 3 eV on W)", "starting_structure": "a calculated one from the Alexandria database"}, "ground_state": {"method": "r²SCAN+U", "program": "dft", "energy_above_hull_meV_per_atom": 50, "magnetic_order": "ferromagnetic", "kind_of_order_is_decided_in_this_method": false}, "notes_on_the_results": {"notes": ["Every transition is moved down by 0.33 eV, which makes the least direct gap 3.12 eV, as in HSE06. The band gap in HSE06 is 3.08 eV, and without phonons nothing is absorbed between the two.", "The transition across r²SCAN+U's least direct gap, at the zone-boundary point k = (0.5, 0.5, 0), is forbidden or nearly so: its Kane energy 2|p|²/m is under 0.01 eV. The first transition at that point whose mean Kane energy is 1 eV or more lies 3.03 eV higher.", "Direct absorption that is under 1 per μm, but can still matter in a thick piece, begins at the least direct gap of 3.12 eV.", "Some polarisation reaches 1 per μm at 4.59 eV, but from 5.28 to 5.54 eV none does, and only at 6.17 eV do they all. By axis, it is first reached at 4.59 eV along a, 6.17 eV along b and 5.04 eV along c. In between, the strongest absorption falls back to 0.69 per μm, at 5.41 eV.", "Up to 10 eV, the mean ε₂, smoothed by 0.1 eV, has peaks of 1.7 at 8.6 eV and 2.5 at 9.7 eV.", "Sunlight (AM1.5G) offers 1.4 mA/cm² above the band gap of 3.08 eV, of which a film 500 nm thick on a mirror, with no reflection at its front, absorbs 0.0. With only the radiative loss of a perfect absorber with that gap, a film's efficiency would be 0.0%.", "A weaker band lies below the main absorption, and the onset at 1 per μm may be either's.", "The remaining notes are on the crystal's structure and ground state.", "The magnetic order is undecided, since the lowest states are too close to rank with confidence.", "The gap depends on the order: in r²SCAN+U and on the same k-points, another state, with opposed spins and no net moment, has a gap that is 0.11 eV wider.", "A U works against bonds between atoms of Mo or W, and favours moments in their place. In this crystal, atoms of Mo or W have moments, and their polyhedra share edges or faces. Not all such neighbours really bond. But if these do, their moments, their couplings and the gap may be false, and a form with shorter bonds may be more stable."]}, "run_times": {"this_property": ["HSE06 single point, 2 runs (12 atoms, 32 k-points, spin-polarised): 9 to 41 s each on 16 vCPUs.", "PBEsol+U single point, 2 runs (12 atoms, 16 k-points, spin-polarised): 7 to 8 s each on 4 vCPUs (Intel Xeon).", "PBEsol+U search for the lowest filling of the orbitals (12 atoms, 16 k-points, spin-polarised, light settings): 28 s on 4 vCPUs (Intel Xeon).", "r²SCAN+U single point with independent-particle optics (12 atoms, 240 k-points, 120-point k-mesh for the optics, 96 bands, k·p interpolation between the k-points, spin-polarised): 2.6 min on 4 vCPUs (Intel Xeon).", "r²SCAN+U single point with independent-particle optics (12 atoms, 240 k-points, 1 k-point for the optics, 30 empty bands, spin-polarised): 96 s on 4 vCPUs (Intel Xeon).", "Together these used 33 vCPU-minutes."]}}